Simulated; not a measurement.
{"formula": "CdH2Se2O8", "space_group": "P2_1/c", "property": "band gap", "method": {"name": "HSE06, without phonons or spin–orbit coupling, but for the values that name the coupling", "program": "dft", "known_error": "In our tests on crystals other than halides to which it gave 4 to 6 eV, HSE06 missed 14 measured band gaps by 0.4 eV on average, nearly always too narrow, and 28 edges of absorption by as much, either way."}, "notes": ["Coordinates of k are in the reciprocal axes of the conventional cell."], "structure": {"cell": {"a": 7.038, "b": 10.537, "c": 10.18, "beta": 110.2}, "sites": [["Cd", "4e", 0.1323, 0.0278, 0.3041], ["H", "4e", 0.2936, 0.0344, 0.9057], ["H", "4e", 0.3187, 0.7189, 0.6965], ["Se", "4e", 0.1253, 0.1802, 0.9864], ["Se", "4e", 0.3423, 0.5761, 0.1522], ["O", "4e", 0.083, 0.1723, 0.1326], ["O", "4e", 0.0747, 0.6425, 0.6502], ["O", "4e", 0.193, 0.6022, 0.9923], ["O", "4e", 0.2105, 0.5207, 0.2455], ["O", "4e", 0.2205, 0.1842, 0.466], ["O", "4e", 0.3059, 0.0653, 1.0012], ["O", "4e", 0.4354, 0.7222, 0.2201], ["O", "4e", 0.4587, 0.5095, 0.8255]], "relaxed_in": "r²SCAN", "starting_structure": "a calculated one from the Materials Cloud three-dimensional crystals database, as copied in the data set Massive Atomic Diversity"}, "values": {"band_gap_eV": 4.9, "gap_type": "indirect, but nearly direct", "valence_top_at": "zone-boundary point k = (0.5, 0.5, −0.5)", "conduction_bottom_at": "Γ", "least_direct_gap_eV": 4.92, "least_direct_gap_at": "Γ", "band_gap_with_spin_orbit_eV": 4.9}, "ground_state": {"method": "r²SCAN", "program": "dft", "energy_above_hull_meV_per_atom": 11, "band_gap_eV": 3.63, "magnetic_order": "none"}, "notes_on_the_results": {"notes": ["Spin–orbit coupling doesn't change the gap in r²SCAN on this structure, and so is taken not to change HSE06's."]}, "run_times": {"this_property": ["HSE06 single point with band energies (52 atoms, 12 k-points, bands at 6 k-points): 47 s on 32 vCPUs (AMD EPYC).", "r²SCAN+SOC single point with band energies (52 atoms, 20 k-points, with a search for the band edges over many further k-points): 54 s on 16 vCPUs (AMD EPYC).", "Together these used 39 vCPU-minutes.", "Of these, the runs added for a study of the band edges with spin–orbit coupling (methods run: r²SCAN+SOC) used 14 vCPU-minutes.", "A calculation may also rest on runs that weren't added for it."]}}